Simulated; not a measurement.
{"formula": "La3Pt8Sb", "space_group": "R3m", "property": "Mössbauer parameters", "of": {"nucleus": "121Sb"}, "method": {"name": "r²SCAN", "program": "dft", "known_error": "In our tests its isomer shifts missed 16 measured ones by 0.5 mm/s on average, and its quadrupole couplings missed 83 measured ones of various elements, three of them Sb's, by 10% in the median."}, "notes": ["The parameters are for atoms at rest. Velocities are for the γ ray of 37.13 keV. The coupling is eQVzz, for the ground level's tabulated quadrupole moment Q of −543 mb (Stone, IAEA, INDC(NDS)-0833, 2021).", "The isomer shift is against InSb, from the density at the nucleus by a straight line that is fitted to the measured shifts of 16 sites. In our tests that line put InSb itself at +0.47 mm/s, and not at zero. How well it ranks similar crystals hasn't been tested.", "Spin–orbit coupling is left out, which can move the gradients at and beside Pt and Sb. In our tests it moved some heavy elements' by next to nothing, and Bi's in Bi₂Se₃ by over half."], "structure": {"cell": {"a": 5.577, "c": 26.964}, "sites": [["La", "3a", 0, 0, 0], ["La", "3a", 0, 0, 0.133], ["La", "3a", 0, 0, 0.5272], ["Pt", "3a", 0, 0, 0.3208], ["Pt", "3a", 0, 0, 0.8238], ["Pt", "9b", 0.1613, 0.8387, 0.41], ["Pt", "9b", 0.1694, 0.8306, 0.904], ["Sb", "3a", 0, 0, 0.6645]], "relaxed_in": "r²SCAN", "starting_structure": "a calculated one from the Alexandria database"}, "values": {"sites": {"Sb": {"isomer_shift_mm_per_s": -1.07, "quadrupole_coupling_mm_per_s": -2.91, "Vzz_1e21_V_per_m2": 6.64, "asymmetry": 0, "Vzz_axis": "along c"}}}, "ground_state": {"method": "r²SCAN", "program": "dft", "energy_above_hull_meV_per_atom": 63, "magnetic_order": "none"}, "notes_on_the_results": {"notes": ["By Löwdin's projections, Sb's valence shell holds 1.65 s and 3.36 p electrons, of which the p orbital along the axis of Vzz holds 1.08 electrons, and the two across it 1.14 each on average. These counts move charge from anions to cations, so they compare only between sites with like neighbours, and to about 0.03 electron. In our tests an imbalance of under 0.2 electron followed the gradient poorly. In a few test crystals an s electron was worth about −19 mm/s of shift, and a p electron +1."]}, "run_times": {"this_property": ["r²SCAN single point with electric field gradients (12 atoms, 864 k-points): 21 s on 16 vCPUs (AMD EPYC).", "r²SCAN single point with electric field gradients (12 atoms, 392 k-points): 60 s on 4 vCPUs (Intel Xeon).", "r²SCAN single point (12 atoms, 392 k-points): 76 s on 4 vCPUs (Intel Xeon).", "Together these used 15 vCPU-minutes."]}}